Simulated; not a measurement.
{"formula": "SrAgSbTe3", "space_group": "P2_1/m", "property": "relaxed structure and formation energy", "method": {"name": "r²SCAN+rVV10", "program": "dft", "known_error": "On compounds with a large volume per atom in our tests, it missed measured formation enthalpies by 0.06 eV per atom and volumes by 1.7% on average. Its competing phases and elements may have used any of our builds. Put on one zero, their energies agreed within 0.13 meV per atom in nine of ten, but about one magnetic run in fifty ended in another state."}, "notes": ["A learned potential took the relaxation's first steps, and DFT finished it. No distortion of lower symmetry was looked for, except any that an order of spins or orbitals brings, so the crystal may be unstable against one.", "The values with spin–orbit coupling rest on a further run, with no atom moved. All the others leave it out.", "The hull is built from a list of measured and predicted phases of these elements, in the same method. Most of those were relaxed by a learned potential and then loosely by DFT, which in a few left the potential's cell as it was.", "In our tests the cohesive energies of 22 transition metals missed by 0.4 eV per atom on average, and a compound carries its elements' errors in proportion.", "A label such as Te1 counts that element's sites, in the structure's order.", "Our list of phases has no other structure of this formula, so none was compared.", "r²SCAN+rVV10 puts Cu's and Ag's filled d levels too high, so such a compound's gap is typically 0.6 to 1.1 eV too narrow, and can close.", "With spin–orbit coupling a gap in r²SCAN+rVV10 is usually too narrow, so it needn't be nearer the real one than the gap without."], "values": {"formation_energy_eV_per_atom": -0.712, "energy_above_hull_meV_per_atom": 42, "cohesive_energy_eV_per_atom": 3.28, "band_gap_eV": 0.79, "gap_is_direct": false, "least_direct_gap_eV": 0.91, "density_g_per_cm3": 6.17, "volume_Å3_per_atom": 31.42, "magnetic_order": "none", "formation_energy_with_spin_orbit_eV_per_atom": -0.702, "band_gap_with_spin_orbit_eV": 0.62, "least_direct_gap_with_spin_orbit_eV": 0.73, "dimensions_of_bonding": 3, "is_polar": false, "nearest_neighbours_Å": {"Ag–Ag": 2.86, "Ag–Te": 2.89, "Sb–Te": 2.99, "Sr–Te": 3.35}, "neighbours": {"Ag": "2 Ag at 2.86 Å, 4 Te (2 at 2.89, 1 at 2.90 and 1 at 2.91 Å) and 1 Sr at 3.52 Å [AgTe₄ tetrahedron, angles 100 to 121°]", "Sr": "7 Te at 3.35 to 3.56 Å and 1 Ag at 3.52 Å", "Sb": "6 Te at 2.99 to 3.15 Å [SbTe₆ octahedron, angles 87 to 97°]", "Te1": "1 Ag at 2.91 Å, 2 Sb at 3.06 Å and 3 Sr (2 at 3.44 and 1 at 3.56 Å)", "Te2": "3 Sb (1 at 2.99 and 2 at 3.09 Å) and 2 Sr at 3.40 Å", "Te3": "3 Ag (2 at 2.89 and 1 at 2.90 Å), 1 Sb at 3.15 Å and 2 Sr at 3.35 Å"}, "shortest_distances_of_other_pairs_Å": {"Ag–Sb": 3.8}, "lowest_mixture_of_other_formulas": [{"formula": "Sb2Te3", "space_group": "R-3m", "share_of_atoms": 0.417, "formation_energy_eV_per_atom": -0.128, "structure_is_from": "the Materials Project"}, {"formula": "SrTe", "space_group": "Fm-3m", "share_of_atoms": 0.333, "formation_energy_eV_per_atom": -2.04, "structure_is_from": "the Materials Project"}, {"formula": "Ag2Te", "space_group": "P2_1/c", "share_of_atoms": 0.25, "formation_energy_eV_per_atom": -0.081, "structure_is_from": "the Materials Project"}], "energy_above_that_mixture_meV_per_atom": 42}, "structure": {"cell": {"a": 8.946, "b": 4.425, "c": 9.771, "beta": 102.9}, "sites": [["Ag", "2e", 0.0739, 0.25, 0.0805], ["Sr", "2e", 0.1842, 0.25, 0.7567], ["Sb", "2e", 0.6702, 0.25, 0.6494], ["Te", "2e", 0.1037, 0.25, 0.383], ["Te", "2e", 0.5672, 0.25, 0.337], ["Te", "2e", 0.7433, 0.25, 0.9798]], "relaxed_in": "r²SCAN+rVV10", "before_relaxation": {"source": "a calculated one from the Alexandria database", "space_group": "P2_1/m", "cell": {"a": 9.088, "b": 4.47, "c": 9.83, "beta": 102}, "sites": [["Ag", "2e", 0.0741, 0.25, 0.0834], ["Sr", "2e", 0.1784, 0.25, 0.7565], ["Sb", "2e", 0.6683, 0.25, 0.6486], ["Te", "2e", 0.1074, 0.25, 0.3864], ["Te", "2e", 0.5689, 0.25, 0.3377], ["Te", "2e", 0.7475, 0.25, 0.9813]]}}, "notes_on_the_results": {"notes": ["Through its 4 Te, Ag shares edges with 2 Ag, 3 Sr and 2 Sb, and corners with 2 Ag (Ag–Te–Ag 100°), 3 Sr and 1 Sb. Through its 7 Te, Sr shares faces with 2 Sr, edges with 3 Ag, 2 Sr and 4 Sb, and corners with 3 Ag and 6 Sb. Through its 6 Te, Sb shares edges with 2 Ag, 4 Sr and 4 Sb, and corners with 1 Ag and 6 Sr.", "The formation energy is relative to fcc Ag, fcc Sr (ferromagnetic in r²SCAN+rVV10, unlike the real metal; the moments lower that metal by about 8 meV per Sr atom), rhombohedral Sb and trigonal Te.", "No moments survive from a start with parallel spins.", "The band gap is indirect, from Γ to the zone-boundary point k = (0.5, 0, 0). The least direct gap lies at a point near k = (0.54, 0, −0.24). Here k is in the reciprocal axes of the conventional cell."]}, "run_times": {"relaxation_and_ground_state": ["The learned potential PET-MAD, first guess at the structure, which DFT may not use (12 atoms): 13 s on 4 vCPUs (AMD EPYC).", "r²SCAN+rVV10 single point, 2 runs (12 atoms): 16 s (36 k-points) and 24 s (30 k-points, spin-polarised) on 4 vCPUs (AMD EPYC).", "r²SCAN+rVV10 single point, 2 runs (12 atoms): 9 s (100 k-points) and 13 s (128 k-points) on 16 vCPUs (AMD EPYC).", "r²SCAN+rVV10 relaxation (12 atoms, 48 k-points, 6 steps): 16 s on 16 vCPUs (AMD EPYC).", "r²SCAN+rVV10 single point with band energies, 2 runs (12 atoms, 72 k-points): 13 s (bands at 28 k-points) and 23 s (bands at 125 k-points) on 16 vCPUs (AMD EPYC).", "r²SCAN+rVV10+SOC single point with band energies, 2 runs (12 atoms, 36 k-points): 18 s (bands at 14 k-points) and 23 s (with a search for the band edges over many further k-points) on 16 vCPUs (AMD EPYC).", "Together these used 34 vCPU-minutes."]}}